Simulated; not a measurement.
{"formula": "KIn(TeO3)2", "space_group": "Pnma", "property": "band gap", "method": {"name": "HSE06, without phonons or spin–orbit coupling, but for the values that name the coupling", "program": "dft", "known_error": "In our tests on crystals other than halides to which it gave 4 to 6 eV, HSE06 missed 14 measured band gaps by 0.4 eV on average, nearly always too narrow, and 28 edges of absorption by as much, either way."}, "notes": ["The change that spin–orbit coupling makes to the gap is from HSE06 made self-consistent with it."], "structure": {"cell": {"a": 13.387, "b": 5.852, "c": 8.313}, "sites": [["K", "4c", 0.129, 0.25, 0.0024], ["In", "4c", 0.4064, 0.25, 0.7891], ["Te", "4c", 0.1978, 0.25, 0.5122], ["Te", "4c", 0.4255, 0.25, 0.2137], ["O", "4c", 0.3363, 0.25, 0.5531], ["O", "4c", 0.4878, 0.25, 0.012], ["O", "8d", 0.0051, 0.5078, 0.8064], ["O", "8d", 0.2023, 0.005, 0.3676]], "relaxed_in": "r²SCAN", "starting_structure": "a measured one from the Crystallography Open Database"}, "values": {"band_gap_eV": 4.11, "gap_type": "direct", "valence_top_at": "Γ", "conduction_bottom_at": "Γ", "least_direct_gap_eV": 4.11, "band_gap_with_spin_orbit_eV": 4.1, "least_direct_gap_with_spin_orbit_eV": 4.1}, "ground_state": {"method": "r²SCAN", "program": "dft", "energy_above_hull_meV_per_atom": 0, "band_gap_eV": 3.35, "band_gap_with_spin_orbit_eV": 3.34, "magnetic_order": "none"}, "run_times": {"this_property": ["HSE06 single point with band energies (40 atoms, 18 k-points, bands at 6 k-points): 76 s on 32 vCPUs (Intel Xeon).", "HSE06 single point (40 atoms, 8 k-points): 24 s on 16 vCPUs (AMD EPYC).", "HSE06+SOC single point (40 atoms, 8 k-points): 1.8 min on 32 vCPUs (AMD EPYC).", "Together these used 1.8 vCPU-hours."]}}